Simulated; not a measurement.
{"formula": "CaPtIn2", "space_group": "Cmcm", "property": "relaxed structure and formation energy", "method": {"name": "r²SCAN", "program": "our DFT code", "known_error": "On alloys and other crystals with few anions or none in our tests, it missed measured formation enthalpies by 0.05 eV per atom and volumes by 1.5% on average."}, "notes": ["A learned potential took the relaxation's first steps, and DFT finished it. No distortion of lower symmetry was looked for, except any that an order of spins or orbitals brings, so the crystal may be unstable against one.", "The values with spin–orbit coupling rest on a further run, with no atom moved. All the others leave it out. In our tests on six compounds, our DFT code and VASP differed by 0.01 eV per atom on average in the coupling's effect on the formation energy.", "The hull is built from a list of measured and predicted phases of these elements, in the same method. Most of those were relaxed by a learned potential and then loosely by DFT, which in a few left the potential's cell as it was.", "In our tests the cohesive energies of 22 transition metals missed by 0.4 eV per atom on average, and a compound carries its elements' errors in proportion.", "The states at the Fermi level are averaged over about 0.1 eV.", "The formation energy is relative to fcc Ca, fcc Pt and tetragonal In.", "Our list of phases has no other structure of this formula, so none was compared."], "values": {"formation_energy_eV_per_atom": -0.825, "energy_above_hull_meV_per_atom": 0, "cohesive_energy_eV_per_atom": 3.97, "band_gap_eV": 0.0, "states_at_fermi_level_per_eV_per_atom": 0.4, "unenhanced_sommerfeld_coefficient_mJ_per_K2_per_mol_of_atoms": 0.94, "density_g_per_cm3": 8.51, "volume_Å3_per_atom": 22.68, "magnetic_order": "none", "formation_energy_with_spin_orbit_eV_per_atom": -0.811, "band_gap_with_spin_orbit_eV": 0.0, "states_at_fermi_level_with_spin_orbit_per_eV_per_atom": 0.4, "dimensions_of_bonding": 3, "is_polar": false, "nearest_neighbours_Å": {"Pt–In": 2.77, "Ca–Pt": 2.97}, "neighbours": {"Ca": "3 Pt (1 at 2.97 and 2 at 3.17 Å) and 10 In (4 at 3.34, 2 at 3.39 and 4 at 3.49 Å)", "Pt": "6 In (2 at 2.77 and 4 at 2.81 Å) and 3 Ca (1 at 2.97 and 2 at 3.17 Å)", "In": "3 Pt (1 at 2.77 and 2 at 2.81 Å), 4 In (1 at 3.10, 1 at 3.14 and 2 at 3.23 Å) and 5 Ca (2 at 3.34, 1 at 3.39 and 2 at 3.49 Å)"}, "lowest_mixture_of_other_formulas": [{"formula": "CaPtIn", "space_group": "Pnma", "share_of_atoms": 0.5, "formation_energy_eV_per_atom": -0.944, "structure_is_from": "the Materials Project"}, {"formula": "CaIn2", "space_group": "P6_3/mmc", "share_of_atoms": 0.25, "formation_energy_eV_per_atom": -0.594, "structure_is_from": "the Materials Project"}, {"formula": "PtIn2", "space_group": "Fm-3m", "share_of_atoms": 0.25, "formation_energy_eV_per_atom": -0.608, "structure_is_from": "the Materials Project"}], "energy_above_that_mixture_meV_per_atom": -52}, "measured": ["Measured: band gap 0 eV (metallic, no gap)."], "structure": {"cell": {"a": 4.426, "b": 10.47, "c": 7.83}, "sites": [["Ca", "4c", 0, 0.0669, 0.25], ["Pt", "4c", 0, 0.783, 0.25], ["In", "8f", 0, 0.3554, 0.0521]], "relaxed_in": "r²SCAN", "before_relaxation": {"source": "a calculated one from the Materials Project", "space_group": "Cmcm", "cell": {"a": 4.409, "b": 10.568, "c": 7.818}, "sites": [["Ca", "4c", 0, 0.0671, 0.25], ["Pt", "4c", 0, 0.7826, 0.25], ["In", "8f", 0, 0.3561, 0.0519]]}}, "notes_on_the_results": {"notes": ["The relaxed crystal is itself among the listed phases, one from the Materials Project, and the Materials Project or the COD lists a sample in its space group.", "No moments survive from a start with parallel spins."]}, "run_times": {"relaxation_and_ground_state": ["Our DFT code, r²SCAN single point, 4 runs (8 atoms): from 6 s (240 k-points, light settings) to 19 s (240 k-points, spin-polarised, light settings) on 4 vCPUs (AMD EPYC), summing to 47 s.", "Our DFT code, r²SCAN relaxation, 2 runs (8 atoms): 33 s (540 k-points, 5 steps) and 37 s (240 k-points, 6 steps) on 16 vCPUs.", "Our DFT code, r²SCAN single point with band energies (8 atoms, 240 k-points, bands at 244 k-points): 16 s on 16 vCPUs (AMD EPYC).", "Our DFT code, r²SCAN single point with density of states (8 atoms, 108 k-points, 864-point k-mesh for the density of states): 12 s on 4 vCPUs (AMD EPYC).", "Our DFT code, r²SCAN+SOC single point with density of states (8 atoms, 108 k-points, 864-point k-mesh for the density of states): 99 s on 16 vCPUs (AMD EPYC).", "Together these used 53 vCPU-minutes."]}}